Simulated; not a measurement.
{"formula": "Nb3Co2Si", "space_group": "Fd-3m", "property": "phonon spectrum", "method": {"name": "harmonic phonons by finite displacements in r²SCAN", "program": "The DFT code for the forces and phonopy 4.13 for the interpolation, with our own scripts for the force constants and sums", "known_error": "In our tests on crystals that r²SCAN makes magnetic metals, the highest optical frequency at Γ, without any longitudinal shift, was typically 4% from the measured one and at worst 19% (12 crystals), but it gave a stable ferromagnet (hcp Co) a large imaginary mode in two programs."}, "notes": ["The force constants are from frozen waves at 3 distinct wavevectors, on a superlattice that is at least 15 Å across.", "The electrons are smeared by 0.15 eV, which weakens any anomaly that comes from the Fermi surface.", "The sums over the modes are given whether or not the crystal survives to each temperature, and leave out anharmonicity, thermal expansion, the electrons' part and the spins' part.", "The k-points can move a metal's low modes far: in our tests a denser mesh raised one by half in one metal, and made a large imaginary one real in another.", "The spectrum is that of this magnetic state, and weak moments that the real metal lacks could hide an instability.", "An instability that the Fermi surface causes between the calculated wavevectors could be missed, as could a weak one to a uniform strain.", "The Debye temperature is that of a Debye spectrum with the same mean frequency, and can lie far from the usual one, which rests on the sound waves.", "The dispersion's lines are in the reciprocal axes of the conventional cell, and run from Γ up to the wave that doubles the primitive cell. A point with * is interpolated, which is least sure for the lowest branches, and can make a real mode imaginary.", "The remaining notes are on the crystal's structure and ground state.", "r²SCAN puts the magnetic metals Cr, Fe and Co too low in energy beside many of their compounds, so one that has been made can seem unstable, most of all where that element is among its competing phases.", "r²SCAN can give a metal moments that are too large, or that the real one lacks, and can choose the wrong order."], "structure": {"origin_choice": 2, "cell": {"a": 11.143}, "sites": [["Nb", "48f", 0.4234, 0.125, 0.125], ["Co", "32e", 0.2057, 0.2057, 0.2057], ["Si", "16c", 0, 0, 0]], "relaxed_in": "r²SCAN", "starting_structure": "a calculated one from the Materials Project"}, "values": {"has_imaginary_modes": false, "highest_frequency_cm-1": 401, "optical_frequencies_at_gamma_cm-1": [55, 55, 55, 111, 111, 124, 124, 130, 130, 130, 133, 133, 133, 138, 138, 138, 153, 153, 153, 158, 158, 158, 161, 161, 161, 166, 167, 191, 191, 191, 192, 192, 192, 197, 197, 197, 212, 212, 212, 215, 215, 220, 220, 220, 230, 230, 230, 240, 240, 240, 245, 245, 257, 260, 260, 260, 273, 299, 355, 355, 355, 364, 364, 364, 371, 371, 401, 401, 401], "frequencies_at_zone_boundary_cm-1": {"L": [44, 48, 48, 70, 70, 98, 98, 111, 114, 114, 133, 133, 135, 135, 137, 139, 143, 143, 147, 147, 147, 147, 150, 163, 163, 163, 168, 168, 173, 174, 175, 186, 186, 186, 186, 191, 195, 199, 199, 202, 203, 205, 205, 218, 218, 223, 227, 227, 230, 231, 231, 231, 231, 237, 237, 246, 262, 262, 273, 280, 352, 358, 360, 360, 363, 363, 364, 370, 370, 390, 401, 401], "X": [57, 57, 82, 82, 101, 101, 114, 114, 115, 115, 118, 118, 124, 124, 127, 127, 137, 137, 148, 148, 156, 156, 158, 158, 165, 165, 167, 167, 175, 175, 181, 181, 186, 186, 195, 195, 198, 198, 199, 199, 208, 208, 208, 208, 209, 209, 224, 224, 230, 230, 231, 231, 237, 237, 238, 238, 267, 267, 278, 278, 358, 358, 361, 361, 364, 364, 369, 369, 379, 379, 401, 401]}, "dispersion_cm-1": {"(ζ, 0, 0)": {"ζ = 0": [0, 0, 0, 55, 55, 55, 111, 111, 125, 125, 130, 130, 130, 133, 133, 133, 138, 138, 138, 153, 153, 153, 158, 158, 158, 161, 161, 161, 166, 167, 191, 191, 191, 192, 192, 192, 197, 197, 197, 212, 212, 212, 215, 215, 220, 220, 220, 230, 230, 230, 240, 240, 240, 245, 245, 257, 260, 260, 260, 273, 299, 355, 355, 355, 364, 364, 364, 371, 371, 401, 401, 401], "ζ = 1/2*": [41, 41, 59, 59, 73, 83, 113, 113, 114, 115, 121, 121, 127, 127, 136, 140, 140, 140, 146, 149, 152, 154, 154, 158, 159, 159, 172, 174, 174, 175, 181, 182, 186, 186, 192, 194, 194, 199, 199, 209, 210, 210, 211, 217, 217, 217, 224, 224, 224, 231, 231, 237, 240, 240, 240, 241, 263, 263, 274, 277, 333, 357, 357, 358, 363, 363, 366, 370, 371, 398, 401, 401], "ζ = 1": [57, 57, 82, 82, 101, 101, 114, 114, 115, 115, 118, 118, 124, 124, 127, 127, 137, 137, 148, 148, 156, 156, 158, 158, 165, 165, 167, 167, 175, 175, 181, 181, 186, 186, 195, 195, 198, 198, 199, 199, 208, 208, 208, 208, 209, 209, 224, 224, 230, 230, 231, 231, 237, 237, 238, 238, 267, 267, 278, 278, 358, 358, 361, 361, 364, 364, 369, 369, 379, 379, 401, 401]}, "(ζ, ζ, 0)": {"ζ = 0": [0, 0, 0, 55, 55, 55, 111, 111, 125, 125, 130, 130, 130, 133, 133, 133, 138, 138, 138, 153, 153, 153, 158, 158, 158, 161, 161, 161, 166, 167, 191, 191, 191, 192, 192, 192, 197, 197, 197, 212, 212, 212, 215, 215, 220, 220, 220, 230, 230, 230, 240, 240, 240, 245, 245, 257, 260, 260, 260, 273, 299, 355, 355, 355, 364, 364, 364, 371, 371, 401, 401, 401], "ζ = 1/2*": [45, 59, 59, 61, 82, 91, 105, 107, 113, 116, 123, 125, 131, 136, 136, 137, 140, 144, 146, 147, 149, 153, 154, 160, 166, 167, 168, 169, 173, 177, 177, 180, 184, 187, 191, 194, 195, 199, 202, 202, 204, 204, 209, 212, 218, 220, 222, 223, 226, 228, 234, 234, 236, 237, 240, 243, 262, 264, 276, 279, 351, 356, 358, 361, 362, 365, 365, 370, 370, 394, 400, 401], "ζ = 1": [57, 57, 82, 82, 101, 101, 114, 114, 115, 115, 118, 118, 124, 124, 127, 127, 137, 137, 148, 148, 156, 156, 158, 158, 165, 165, 167, 167, 175, 175, 181, 181, 186, 186, 195, 195, 198, 198, 199, 199, 208, 208, 208, 208, 209, 209, 224, 224, 230, 230, 231, 231, 237, 237, 238, 238, 267, 267, 278, 278, 358, 358, 361, 361, 364, 364, 369, 369, 379, 379, 401, 401]}, "(ζ, ζ, ζ)": {"ζ = 0": [0, 0, 0, 55, 55, 55, 111, 111, 125, 125, 130, 130, 130, 133, 133, 133, 138, 138, 138, 153, 153, 153, 158, 158, 158, 161, 161, 161, 166, 167, 191, 191, 191, 192, 192, 192, 197, 197, 197, 212, 212, 212, 215, 215, 220, 220, 220, 230, 230, 230, 240, 240, 240, 245, 245, 257, 260, 260, 260, 273, 299, 355, 355, 355, 364, 364, 364, 371, 371, 401, 401, 401], "ζ = 1/4*": [30, 30, 49, 63, 63, 76, 107, 107, 119, 119, 122, 122, 125, 138, 138, 141, 141, 146, 146, 151, 151, 151, 155, 158, 158, 161, 165, 165, 169, 177, 184, 184, 187, 187, 192, 192, 198, 198, 198, 206, 210, 210, 213, 216, 216, 222, 222, 226, 230, 230, 232, 237, 237, 242, 242, 246, 261, 261, 272, 277, 325, 355, 357, 357, 364, 364, 364, 371, 371, 398, 401, 401], "ζ = 1/2": [44, 48, 48, 70, 70, 98, 98, 111, 114, 114, 133, 133, 135, 135, 137, 139, 143, 143, 147, 147, 147, 147, 150, 163, 163, 163, 168, 168, 173, 174, 175, 186, 186, 186, 186, 191, 195, 199, 199, 202, 203, 205, 205, 218, 218, 223, 227, 227, 230, 231, 231, 231, 231, 237, 237, 246, 262, 262, 273, 280, 352, 358, 360, 360, 363, 363, 364, 370, 370, 390, 401, 401]}}, "density_of_states": {"bin_width_cm-1": 25, "percent_of_modes": [0, 1, 5, 2, 8, 12, 13, 13, 12, 12, 3, 2, 0, 0, 12, 2, 3]}, "mean_frequency_cm-1": 207, "mean_frequency_by_element_cm-1": {"Nb": 156, "Co": 217, "Si": 337}, "debye_temperature_of_the_mean_frequency_K": 396, "widest_gap_cm-1": 19, "branch_groups": [{"branches": 60, "range_cm-1": [0, 280], "kinetic_energy_percent": {"Nb": 59, "Co": 38}}, {"branches": 12, "range_cm-1": [299, 401], "kinetic_energy_percent": {"Si": 82, "Co": 12}}], "zero_point_energy_meV_per_atom": 38.4, "vibrational_free_energy_meV_per_atom": {"50 K": 38, "100 K": 36, "200 K": 21, "298 K": -5, "600 K": -123, "1000 K": -339}, "vibrational_entropy_J_per_K_mol_atoms": {"50 K": 2.1, "100 K": 8.2, "200 K": 20.1, "298 K": 28.8, "600 K": 45.4, "1000 K": 57.9}, "isochoric_heat_capacity_J_per_K_mol_atoms": {"50 K": 4.8, "100 K": 13.2, "200 K": 20.5, "298 K": 22.7, "600 K": 24.4, "1000 K": 24.7}, "isochoric_specific_heat_at_298_K_J_per_g_K": 0.321, "mean_on_site_force_constant_N_per_m": {"Nb": 152, "Co": 177, "Si": 198}, "rms_displacement_along_one_axis_at_298_K_Å": {"Nb": 0.078, "Co": 0.069, "Si": 0.07}, "rms_displacement_along_one_axis_at_0_K_Å": {"Nb": 0.037, "Co": 0.039, "Si": 0.045}}, "ground_state": {"method": "r²SCAN", "program": "dft", "energy_above_hull_meV_per_atom": 64, "magnetic_order": "ferromagnetic"}, "notes_on_the_results": {"notes": ["The zone's boundary is listed only where a wave doubles the cell. The softest mode there has 95% of its kinetic energy on Nb, and moves the atoms mostly across the wavevector. Nb moves furthest.", "The forces are those of its calculated ferromagnetic order at 0 K."]}, "run_times": {"this_property": ["r²SCAN single point, 7 runs (24 atoms, 8×8×8 k-mesh, spin-polarised): 24 s to 13 min each on 16 vCPUs, summing to 52 min.", "r²SCAN single point, 15 runs (48 atoms, 256 k-points, spin-polarised): 5.8 to 16 min each on 32 vCPUs, summing to 3.0 h.", "phonopy, phonon spectrum and thermal properties from given force constants (24 atoms): 2 s on 4 vCPUs (AMD EPYC).", "phonopy, phonon density of states from given force constants (24 atoms): 2 s on 4 vCPUs (AMD EPYC).", "phonopy, phonon dispersion from given force constants (24 atoms): 1 s on 4 vCPUs (Intel Xeon).", "Together these used 111 vCPU-hours."]}}